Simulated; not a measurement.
{"formula": "Na3SmBr6", "space_group": "R-3", "property": "band gap under pressure", "method": {"name": "r²SCAN+rVV10, from cells of slightly less and more volume with the shape and atoms relaxed, at 0 K", "program": "our DFT code", "known_error": "In our tests of r²SCAN on nine mostly stiff crystals without moments, the gap's dE/d ln V was on average 1.0 eV from the measured one and its dE/dP 7 meV per GPa, though a soft crystal's error per GPa can be many times that; none of those tests used our PAW files with 4f in the core."}, "notes": ["With 4f held in the core, the band edges are those of the other electrons, and the real crystal may have a 4f level between them.", "The remaining notes are on the crystal's structure and ground state.", "Sm is calculated as trivalent, with its 4f electrons held in the core, so their moment and levels are left out. Its PAW file is pslibrary's, regenerated with an added f projector that was set by agreement with VASP.", "Sm's empty 4f level may really lie below the conduction band, and narrow the gap.", "The gap in r²SCAN+rVV10 is usually too narrow, unless a real 4f level lies inside it."], "caution": "Some of these results are doubtful; see the notes after them.", "structure": {"cell": {"a": 7.297, "c": 20.157}, "sites": [["Na", "3a", 0, 0, 0], ["Na", "6c", 0, 0, 0.3116], ["Sm", "3b", 0, 0, 0.5], ["Br", "18f", 0.0137, 0.3646, 0.252]], "relaxed_in": "r²SCAN+rVV10", "starting_structure": "a calculated one from the Open Quantum Materials Database"}, "values": {"gap_slope_with_pressure_meV_per_GPa": -21.8, "gap_slope_with_log_volume_eV": 0.39, "least_direct_gap_slope_with_log_volume_eV": -0.08, "hydrostatic_bulk_modulus_GPa": 18.1}, "ground_state": {"method": "r²SCAN+rVV10", "program": "our DFT code", "energy_above_hull_meV_per_atom": 38, "band_gap_eV": 4.83, "magnetic_order_without_4f_moments": "none"}, "notes_on_the_results": {"notes": ["With 2% less and more volume (steps of 0.02 in ln V), and the shape and atoms relaxed, the pressure changes by +0.38 and −0.34 GPa, which is a bulk modulus of 18.1 GPa. Each 1% of volume changes a by 0.47% and c by 0.06%.", "The r²SCAN+rVV10 gap changes by −9 meV when squeezed and by +7 meV when stretched, so dE/d ln V is 0.39 eV and dE/dP is −21.8 meV per GPa.", "The least direct gap changes by +1 meV when squeezed and by −2 meV when stretched, so its dE/d ln V is −0.08 eV and its dE/dP is 4.3 meV per GPa.", "A slope of under 1 eV in the volume is within the method's error, so even its sign is unsure.", "The remaining notes are on the crystal's structure and ground state.", "Another structure of this formula, one built by analogy with a form of Na₃GdBr₆, in space group R3, lies 13 meV per atom below the crystal."]}, "run_times": {"this_property": ["Our DFT code, r²SCAN+rVV10 relaxation in a fixed cell, 5 runs (10 atoms, 5×5×5 k-mesh): from 8 s (2 steps) to 13 s (4 steps) on 16 vCPUs (AMD EPYC), summing to 51 s.", "Our DFT code, r²SCAN+rVV10 single point with band energies, 3 runs (10 atoms, bands at 17 k-points): from 9 s (3×3×3 k-mesh) to 12 s (50 k-points) on 4 vCPUs (AMD EPYC), summing to 32 s.", "Together these used 16 vCPU-minutes."]}}